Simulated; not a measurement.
{"formula": "AlN", "space_group": "P6_3mc", "property": "point defect", "of": {"defect": "Al on N's site"}, "method": {"name": "HSE06 supercell at one k-point, with the atoms relaxed from where r²SCAN left them after a search in PBEsol, and corrected for its size, with r²SCAN's changes of energy in a larger supercell of 156 atoms", "program": "VASP 6.6.1, with our DFT code for the band gap and the permittivities, and pydefect 0.10.1 for the correction", "known_error": "This sort of defect wasn't checked systematically, but donors' levels deeper than 0.1 eV were 0.3 eV from measured ones on average, and anion vacancies' 0.5 eV; those tests had no larger supercell and no relaxation in the hybrid."}, "notes": ["Charges from +4 to −2 were calculated, in a supercell of 64 atoms whose images lie 9.6 Å apart. There, at one mean-value k-point, away from Γ, VASP relaxed 33 defect structures with PBEsol, and then, with r²SCAN, the best at each charge that the defect held. A relaxation stops, often at its first step in the second functional, once it is predicted to gain under 4 meV more in the first or 8 meV in the second, and that gain is counted. One that runs out of steps may have up to 50 meV left. The size correction (after Kumagai and Oba) uses a static permittivity of 7.7 to 9.1 by axis.", "The remaining notes are on the crystal's structure and ground state.", "The gap in r²SCAN is typically 20 to 30% too narrow, by our tests."], "caution": "Some of these results are doubtful; see the notes after them.", "structure": {"cell": {"a": 3.107, "c": 4.979}, "sites": [["Al", "2b", "1/3", "2/3", 0], ["N", "2b", "1/3", "2/3", 0.3816]], "relaxed_in": "r²SCAN", "starting_structure": "a measured one from the Crystallography Open Database"}, "values": {"host_band_gap_eV": 5.6, "stable_charges": null, "transition_levels": [{"charges": "+4/+1", "above_valence_band_eV": null, "below_conduction_band_eV": null}, {"charges": "+1/0", "above_valence_band_eV": 3.57, "below_conduction_band_eV": 2.03}, {"charges": "0/-1", "above_valence_band_eV": 4.01, "below_conduction_band_eV": 1.59}, {"charges": "-1/-2", "above_valence_band_eV": 4.62, "below_conduction_band_eV": 0.98}]}, "ground_state": {"method": "r²SCAN", "program": "our DFT code", "energy_above_hull_meV_per_atom": 0, "magnetic_order": "none"}, "notes_on_the_results": {"notes": ["VASP then relaxed the perfect cell and seven of the defect's structures in HSE06, on the same lattice. The perfect cell's atoms hardly moved. The valence-band top is the perfect cell's highest level, moved by r²SCAN's step from its k-point to the true top, and the gap of 5.6 eV is HSE06's by our DFT code.", "The study in r²SCAN has these doubts. The closed shell at a charge of +2 came out unstable beside a stable open one, from whose structure it wasn't started. So a lower form or spin of it may have been missed, and its energy and levels aren't settled. That charge may be the lowest in mid-gap, so the energy there isn't settled. The hybrid started only from its structures, so a level beside a charge of +2 isn't settled here either.", "With r²SCAN, VASP also relaxed the states that are stable or nearly so in a larger supercell, of 156 atoms whose images lie 12.3 Å apart, and corrected them likewise. That changed their energies by +0.38 eV at +4, +0.47 eV at +3, +0.12 eV at +2, −0.09 eV at +1, −0.02 eV at 0, +0.14 eV at −1 and +0.20 eV at −2. HSE06 wasn't run in that cell, and its energies at those charges are given the same changes. A still larger cell might move a level by up to as much again, either way.", "As the Fermi level rises through the gap, the defect's charge seems to go from +4 to +1, then 0, then −1, then −2. (+4/+1) isn't settled, and came out 2.73 eV above the valence-band top and 2.87 eV below the conduction-band bottom. It takes more than one electron at once, but there the charge +3 lies 0.05 eV higher and +2 lies 0.04 eV higher, so near that a negative U isn't shown. (+1/0) lies 3.57 eV above the valence-band top and 2.03 eV below the conduction-band bottom. (0/−1) lies 4.01 eV above the valence-band top and 1.59 eV below the conduction-band bottom. (−1/−2) lies 4.62 eV above the valence-band top and 0.98 eV below the conduction-band bottom.", "Counting from the valence-band top, the study from r²SCAN's energies, in the same gap, has (+4/+1) at 2.78 eV; (+1/0) at 3.70 eV; (0/−1) at 4.16 eV; (−1/−2) at 4.80 eV. Not all of that study's levels are settled.", "At a charge of −2, it has 4 Al at 2.23 to 2.27 Å, where N had 4 Al at 1.89 Å. At a charge of −1, with one unpaired electron and 55% of the atoms' spin on three Al, it has 4 Al at 2.25 to 2.29 Å, where N had 4 Al at 1.89 Å. At a charge of 0, with two unpaired electrons and 32% of the atoms' spin on one Al, it has 4 Al at 2.29 to 2.37 Å, where N had 4 Al at 1.89 Å, and lies 0.3 Å off the site, and one Al atom has moved 0.8 Å away from the defect's site. At a charge of +1, with three unpaired electrons and 32% of the atoms' spin on one Al, it has 4 Al at 2.36 to 2.39 Å, where N had 4 Al at 1.89 Å, and lies 0.4 Å off the site, and one Al atom has moved 0.9 Å away from the defect's site. At a charge of +4, it has 3 N at 1.96 to 2.03 Å, where N had 4 Al at 1.89 Å, and lies 1.4 Å off the site, and one Al atom has moved 1.6 Å away from the defect's site.", "At a charge of +2 it can rearrange, but the best such structure that was found misses being stable by 0.04 eV where it comes nearest: it has 2 N at 2.06 to 2.16 Å and 3 Al at 2.26 to 2.46 Å, where N had 4 Al at 1.89 Å, and lies 1.0 Å off the site, and one Al atom has moved 1.0 Å away from the defect's site.", "The defect's own relaxation in HSE06 gained 0.01 eV at +4, 0.00 eV at +3, 0.01 eV at +2, 0.01 eV at +1, 0.01 eV at 0, 0.01 eV at −1 and 0.01 eV at −2.", "The following capture's numbers are only for information, and aren't settled, since one of its two states isn't counted as stable. At a charge of +4 the defect can capture an electron from the conduction-band bottom, which frees 2.82 eV. The atoms then move, by 4.9 amu^½ Å in mass-weighted distance, and give 0.96 eV to phonons, so the emission peaks at 1.86 eV. Of that relaxation, 0.26 eV is the correction for the cell's size, mostly for the ions' polarisation beyond it. The motion and its forces are only those within the cell. By the forces that set off that motion, the phonons' mean energy is 57 meV, and so the Huang–Rhys factor is 17. That makes the band 0.55 eV wide at half its height in the cold, and 0.61 eV at 300 K. The two states' parabolas cross 0.90 eV up, which is the classical barrier to capture without light. Any error in HSE06's gap passes into these energies. This capture is at the level (+4/+3), 2.78 eV above the valence-band top and 2.82 eV below the conduction-band bottom. That isn't among the levels above, since the state at a charge of +3 misses being stable by 0.05 eV where it comes nearest. In that state, with one unpaired electron and 67% of the atoms' spin on three Al and two N, it has 3 N at 2.00 to 2.30 Å and 1 Al at 2.41 Å, where N had 4 Al at 1.89 Å, and lies 1.3 Å off the site, and one Al atom has moved 1.8 Å away from the defect's site.", "No charge more positive than +4 was calculated, though it may reach one, so a level may be missing. Each charge's spin was chosen in PBEsol, at a k-point that splits degenerate levels, so a higher one may be the true one. Only the nearest neighbours are listed, so longer bonds may be left out.", "HSE06 often makes so wide a gap too narrow, by a few tenths of an eV or, in the widest, by over 2 eV, so levels may lie further from one edge or both than is given, and one just inside the true gap may be missed.", "The remaining notes are on the crystal's structure and ground state.", "Only estimates put some other structures of this formula higher, so one may still be lower. They rest partly on a stored DFT result in our DFT code's r²SCAN, and partly on structures that a learned potential relaxed, and DFT didn't."]}, "run_times": {"this_property": ["Our DFT code, r²SCAN single point (4 atoms, 320 k-points): 4 s on 4 vCPUs (AMD EPYC).", "Our DFT code, HSE06 single point (4 atoms, 144 k-points): 3 s on 16 vCPUs (AMD EPYC).", "Our DFT code, r²SCAN single point with band energies (4 atoms, 600 k-points, bands at 4 k-points): 4 s on 4 vCPUs (AMD EPYC).", "Our DFT code, r²SCAN DFPT Γ-point phonons, permittivity and Born charges with their ground state (4 atoms, 320 k-points, 320-point k-mesh for the density and further k-points of its own for the field's response): 8 s on 4 vCPUs (Intel Xeon).", "pydefect, finite-size charge corrections, 46 runs: 2 to 3 s each on 4 vCPUs, summing to 99 s.", "Its runs, timed or not, include those on the perfect crystal, and the semilocal search for the defect's structures."]}}